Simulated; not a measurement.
{"formula": "GeSiO4", "space_group": "P3_121", "property": "point defect", "of": {"defect": "N on O's site", "site": ["O", "6c", 0.1254, 0.7195, 0.7867]}, "method": {"name": "r²SCAN supercell at one k-point, searched from several starting structures in PBEsol, corrected for its size, and set against HSE06's band edges", "program": "VASP 6.6.1, with our DFT code for the band edges and the permittivity, and pydefect 0.10.1 for the correction", "known_error": "Twenty-four acceptors' levels were 0.26 eV from measured ones on average, and mostly too deep; formation energies were 0.5 eV off for Schottky and Frenkel pairs, nearly all in halides, and a like calculation of neutral oxygen vacancies was 0.8 eV off."}, "notes": ["Charges from +1 to −1 were calculated, in a supercell of 72 atoms whose images lie 9.9 Å apart. There, at one mean-value k-point, away from Γ, VASP relaxed nine defect structures with PBEsol, and then, with r²SCAN, the best at each charge that the defect held. A relaxation stops, often at its first step in the second functional, once it is predicted to gain under 4 meV more in the first or 8 meV in the second, and that gain is counted. One that runs out of steps may have up to 50 meV left. The size correction (after Kumagai and Oba) uses a static permittivity of 5.1 to 5.3 by axis. Of two sites it is on the one that is lowest at a charge of −1, by 0.05 eV in PBEsol. Its other charges were started only there, and on another site its levels may differ.", "N₂ and O₂ are taken as no richer than at 1000 K and 1 bar, and all else is at 0 K.", "Each charge's spin was chosen in PBEsol, at a k-point that splits degenerate levels, so a higher one may be the true one. Only the nearest neighbours are listed, so longer bonds may be left out. HSE06 often makes so wide a gap too narrow, by a few tenths of an eV or, in the widest, by over 2 eV, so levels may lie further from one edge or both than is given, and one just inside the true gap may be missed. The edges' error also passes into the formation energies of charged states, and of those with a shallow or localised carrier.", "The remaining notes are on the crystal's structure and ground state.", "The gap in r²SCAN is typically 20 to 30% too narrow, by our tests."], "caution": "Some of these results are doubtful; see the notes after them.", "structure": {"cell": {"a": 4.95, "c": 11.063}, "sites": [["Ge", "3a", 0.4577, 0, "1/3"], ["Si", "3b", 0.4588, 0, "5/6"], ["O", "6c", 0.1063, 0.7015, 0.2791], ["O", "6c", 0.1254, 0.7195, 0.7867]], "relaxed_in": "r²SCAN", "starting_structure": "an ordered model of a disordered alloy, made by putting other elements into a structure from the Materials Project or the Crystallography Open Database and relaxing it with the learned potential PET-OMat"}, "values": {"host_band_gap_eV": 6.5, "stable_charges": [1, 0, -1], "transition_levels": [{"charges": "+1/0", "above_valence_band_eV": 1.4, "below_conduction_band_eV": 5.11}, {"charges": "0/-1", "above_valence_band_eV": 3.57, "below_conduction_band_eV": 2.94}], "formation_energy_with_fermi_level_at_valence_band_top_eV": {"+1": 1.77, "0": 3.17, "-1": 6.73}, "formation_energy_with_fermi_level_in_mid_gap_eV": 3.17, "growth_for_these_energies": {"favours_the_defect": "most", "chemical_potentials_from_elements_at_0_K_eV": {"N": -1.03, "O": -2.73}, "in_equilibrium_with": ["the phases into which the crystal would decompose, in its place", "elemental Ge", "N₂ gas at 1000 K and 1 bar", "solid SiO₂ from the Materials Project"]}, "unpaired_electrons": {"+1": 2, "0": 1, "-1": 0}, "capture_of_a_carrier": {"charge_before": -1, "captures": "hole", "zero_phonon_line_eV": 3.57, "relaxation_energy_eV": 1.2, "mean_phonon_energy_meV": 84, "huang_rhys_factor": 14.3, "classical_barrier_to_nonradiative_capture_eV": 1.17, "emission_peak_if_radiative_eV": 2.37, "emission_width_at_300_K_eV": 0.78}}, "ground_state": {"method": "r²SCAN", "program": "our DFT code", "energy_above_hull_meV_per_atom": 41, "magnetic_order": "none"}, "notes_on_the_results": {"notes": ["Aligned by the mean electrostatic potential, HSE06's valence-band top lies 0.86 eV below r²SCAN's, and its conduction-band bottom 0.36 eV above r²SCAN's, whose gap is 5.28 eV with the supercell's settings. Unless it is said below, a deep level stays put while those edges move, so its depth changes by that edge's shift.", "At a charge of −1, it has 1 Si at 1.64 Å and 1 Ge at 1.73 Å, where O had 1 Si at 1.62 Å and 1 Ge at 1.74 Å. At a charge of 0, with one unpaired electron and 82% of the atoms' spin on one N, it has 1 Si at 1.72 Å and 1 Ge at 1.82 Å, where O had 1 Si at 1.62 Å and 1 Ge at 1.74 Å. At a charge of +1, with two unpaired electrons and 79% of the atoms' spin on one N, it has 1 Si at 1.79 Å and 1 Ge at 1.92 Å, where O had 1 Si at 1.62 Å and 1 Ge at 1.74 Å.", "These energies put the crystal 41 meV per atom above its competing phases of other formulas, so it is taken as level with them, which narrows the chemical potentials' range or fixes them.", "At a charge of −1 the defect can capture a hole from the valence-band top, which frees 3.57 eV. The atoms then move, by 2.1 amu^½ Å in mass-weighted distance, and give 1.20 eV to phonons, so the emission peaks at 2.37 eV. Of that relaxation, 0.36 eV is the correction for the cell's size, mostly for the ions' polarisation beyond it. The motion and its forces are only those within the cell. By the forces that set off that motion, the phonons' mean energy is 84 meV, and so the Huang–Rhys factor is 14. That makes the band 0.75 eV wide at half its height in the cold, and 0.78 eV at 300 K. The two states' parabolas cross 1.2 eV up, which is the classical barrier to capture without light. Any error in HSE06's gap passes into these energies. Stiff modes rule the phonons' mean energy, so the Huang–Rhys factor is a lower bound. The hole is taken from its band's edge, though by this method it first traps itself in this crystal, by 0.80 eV, which would lower the zero-phonon line by as much. In our tests in GaN, this method's emission peaks were 0.15 to 0.9 eV too low."]}, "run_times": {"this_property": ["Our DFT code, r²SCAN single point (18 atoms, 50 k-points): 7 s on 4 vCPUs (AMD EPYC).", "Our DFT code, HSE06 single point with band energies (18 atoms, 36 k-points, bands at 1 k-point): 31 s on 16 vCPUs (AMD EPYC).", "Our DFT code, r²SCAN single point with band energies (18 atoms, 108 k-points, bands at 4 k-points): 14 s on 4 vCPUs (AMD EPYC).", "Our DFT code, r²SCAN DFPT Γ-point phonons, permittivity and Born charges with their ground state (18 atoms, 50 k-points, 50-point k-mesh for the density and further k-points of its own for the field's response): 34 s on 16 vCPUs (AMD EPYC).", "pydefect, finite-size charge corrections, 9 runs: 2 to 3 s each on 4 vCPUs (AMD EPYC), summing to 20 s.", "Its runs, timed or not, include those on the perfect crystal, and any on an element, but not those behind its hull of competing phases."]}}